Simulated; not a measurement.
{"property": "formation energy and charge levels of a defect in a 2D semiconductor or insulator", "host": "monolayer PtS₂ (1T)", "formula": "PtS2", "defect": "Y on a site of Pt", "symbol": "Y_Pt", "series": ["Atoms on a site of Pt, in monolayer PtS₂, with what is put in changing", "Monolayers with Y on the site of a cation, with the host changing"], "method": "Plane-wave PAW DFT in our DFT code, on a free-standing monolayer that repeats only in its plane, with no symmetry and no vibrations. r²SCAN+rVV10 made 61 rough relaxations in a cell of 36 sites at one k-point, from different sites, remade bonds, random moves and net spins, and from the lowest neutral shapes among 120 relaxations in a learned potential. The search had no starts from the learned potential PET-MAD. In 3,051 other cases its starts gave a neutral form over 0.1 eV (4% of a typical gap) below the other first starts' in 1.0%, and such a form of another defect in 2.4%. That test covered only neutral states. r²SCAN+rVV10 relaxed the lowest few at each charge in the main cell of 75 sites at Γ, and HSE06, which has no dispersion here, relaxed the lowest few of those, and each charge's shape at the next. r²SCAN+rVV10 also tried HSE06's lowest. rev-vdW-DF2 relaxed only r²SCAN+rVV10's lowest, or failing that HSE06's. Each of these three functionals has its own lattice, which is held. Forces were brought under 0.025 eV/Å. The charges from −2 to +2 were tried. The screened hybrid is a single point on HSE06's structure. It is r²SCAN with a share of exact exchange that follows the sheet's calculated screening, from 7% at short range to 100% at long range. Spin–orbit coupling is only in the values that name it, which are single points with any moment along the normal. Each listed charge's lowest state in the main cell was tested by our DFT code's search for lower electronic states. A charged cell is corrected to a lone defect by our own form of the dielectric-slab correction (after Komsa and others, Phys. Rev. X 4, 031044), with r²SCAN+rVV10's static polarisabilities and the far atoms' potentials.", "lab_check_and_known_error": "This kind missed its lab check for levels, sites and ionisation energies, and passed it for the type of doping. The levels were measured by tunnelling in Mo and W dichalcogenides on substrates, while these sheets are free, and are themselves uncertain by 0.1 to 0.35 eV. With spin–orbit shifts added, HSE06's one-electron levels missed 21 measured depths by 0.30 eV on average (14% of the gap, against a mark of 10%), mostly by being shallower, and ordered 87% of clearly different pairs rightly. Its charge transition levels missed 12 by 0.29 eV (15%), the screened hybrid's by 0.27 (14%), and both ordered only 55% rightly. HSE06 had the measured type of doping in 24 of 26 cases, and the site, shape or spin in 10 of 14, some of them measured on thicker crystals, and two hosts' ionisation energies missed by 3% on average. Before doubtful measurements were set aside those were 25 of 29, 10 of 15 and, for three hosts, 6%. No formation energy was checked against a measurement. In r²SCAN+rVV10, and mostly in Mo and W dichalcogenides, a cell about twice as large moved formation energies and levels by 0.02 eV on average (under 1% of the mean energy or gap), though a shallow carrier's can move by 0.2. In that functional VASP repeated 49 formation energies to 0.02 eV on average (0.7% of their mean size), and 99 levels to under 0.01 eV (0.3% of the gap). In 59 cases from across this kind, a search with three times the starts found an HSE06 state that was over 0.1 eV lower (4% of a typical gap) at 10 of 195 charges, by up to 0.85 eV, though at none in a Mo or W dichalcogenide.", "definitions": "A defect counts as named while its guests stay near their sites and no other atom leaves its own by most of a bond. Other defects of the same atoms, such as swaps, weren't searched in full. Charge transition levels are thermodynamic, between the lowest shapes and spins found at each charge, and include the weakly screened energy of charging a sheet in vacuum. Of the band gaps, only the screened hybrid's and G₀W₀'s have that energy too, so a level just beyond another method's edge (a negative depth) can be inside a free sheet's gap. The screened hybrid's depths can be a few tenths of an eV too large, as its gap is mostly wider than G₀W₀'s and lacks spin–orbit coupling. A substrate or a dielectric would narrow the gap, and make donors and acceptors shallower. A carrier spreads over the cell if its mean weight on the outer half of the atoms is over 60% of that on all. A charge that is only such a carrier isn't counted, and a method that doesn't hold a charge has no value for its levels. A defect that is positive at mid-gap acts as a donor, and one that is negative as an acceptor, while a neutral one may still be a deep trap. There two charges are given where a level lies within 0.1 eV, and a neutral defect's spread carrier counts as given up. The screening length is 2π times the in-plane polarisability. One-electron levels are Kohn–Sham eigenvalues above that method's valence band, aligned by the far atoms with no charge correction. They're among the ten bands on either side of the last filled one, less those that spread over the cell. Without spin or spin–orbit coupling each holds two electrons. HSE06's solid reservoirs have r²SCAN+rVV10's cells, which are scaled to its own minimum unless they hold layers, chains or molecules. In a limit that is rich in one of the host's elements, the monolayer sets the other's, and no further compound is considered. A method in which the monolayer is unstable against its elements has no such limits. Heights count from the bent sheet, and nearest atoms are in Å from the defect's middle, with z along the normal. Moments are Hirshfeld's. A small v is a vacancy.", "notes": ["HSE06 suits metals poorly, so its formation energies that rest on metallic Pt are less sure, though the levels don't rest on that. In HSE06, r²SCAN+rVV10 and rev-vdW-DF2 that metal has a cohesion of about 4.9, 6.1 and 5.9 eV an atom.", "In HSE06 the level to the charge +2 lies well inside the valence band, and isn't listed.", "At the charge -2, r²SCAN+rVV10 didn't hold a further electron at the defect."], "host_values": {"lattice_constants_Å": {"HSE06": [3.525], "r²SCAN+rVV10": [3.524], "rev-vdW-DF2": [3.551]}, "bonds_in_HSE06_Å": {"Pt–S": [2.38]}, "band_gap_eV": {"HSE06": 2.69, "screened hybrid": 3.16, "r²SCAN+rVV10": 2.06, "rev-vdW-DF2": 1.76, "r²SCAN+rVV10 with spin–orbit coupling": 2.02, "G₀W₀ from r²SCAN, on HSE06's structure": 3.03}, "valence_band_from_the_vacuum_eV": {"HSE06": -7.02, "screened hybrid": -7.26, "r²SCAN+rVV10": -6.68, "rev-vdW-DF2": -6.56, "r²SCAN+rVV10 with spin–orbit coupling": -6.6}, "static_screening_length_in_r²SCAN+rVV10_Å": 37.1, "carriers_trapped_by_the_perfect_sheet": {"about": "In the same cells and methods, the sheet with no defect was searched for a pair of holes or of electrons that traps itself, from joined atoms and broken bonds, and in HSE06 for a single carrier, from a few distortions. A positive depth means that they are lower trapped than in the band, and a negative one that the state is metastable. No barrier to trapping was calculated, and none of this was checked against a measurement.", "states": [{"carriers": "an electron", "structure_in_HSE06": "No bond is made or broken. The largest moment is 0.37 μB, on Pt.", "transition": "(0/-1)", "below_the_conduction_band_eV": {"HSE06": -0.29, "screened hybrid": 0.0}}, {"carriers": "a hole", "structure_in_HSE06": "No bond is made or broken. The largest moment is 0.27 μB, on S.", "transition": "(+1/0)", "above_the_valence_band_eV": {"HSE06": -0.38}}]}, "formation_energy_eV_per_formula_unit": {"HSE06": -1.43, "r²SCAN+rVV10": -1.1, "rev-vdW-DF2": -0.99}}, "formation_energy_when_neutral_eV": {"from hcp Y and fcc Pt": {"HSE06": -2.51, "r²SCAN+rVV10": -3.08, "rev-vdW-DF2": -2.9}, "on the two limits": "They are lower bounds, since a guest's own compounds with the host's elements may form first, which can raise them by several eV.", "Pt-rich, with Y from hcp Y": {"HSE06": -2.51, "r²SCAN+rVV10": -3.08, "rev-vdW-DF2": -2.9}, "S-rich, with Y from hcp Y": {"HSE06": -3.95, "r²SCAN+rVV10": -4.18, "rev-vdW-DF2": -3.89}}, "charge_with_the_Fermi_level_at_mid_gap": {"HSE06": "-1", "screened hybrid": "-1", "r²SCAN+rVV10": "0 or -1", "rev-vdW-DF2": "0 or -1"}, "charges_stable_within_the_gap": {"HSE06": [1, 0, -1], "screened hybrid": [1, 0, -1]}, "charge_transition_levels": [{"transition": "(+1/0)", "from_the_vacuum_eV": {"HSE06": -6.86, "screened hybrid": -6.75, "r²SCAN+rVV10": -6.62, "rev-vdW-DF2": -6.56, "r²SCAN+rVV10 with spin–orbit coupling": -6.63}, "above_the_valence_band_eV": {"HSE06": 0.16, "screened hybrid": 0.51, "r²SCAN+rVV10": 0.06, "rev-vdW-DF2": 0.01, "r²SCAN+rVV10 with spin–orbit coupling": -0.03}, "below_the_conduction_band_eV": {"HSE06": 2.53, "screened hybrid": 2.65, "r²SCAN+rVV10": 2.0, "rev-vdW-DF2": 1.75, "r²SCAN+rVV10 with spin–orbit coupling": 2.05}}, {"transition": "(0/-1)", "from_the_vacuum_eV": {"HSE06": -5.94, "screened hybrid": -5.81, "r²SCAN+rVV10": -5.65, "rev-vdW-DF2": -5.59, "r²SCAN+rVV10 with spin–orbit coupling": -5.62}, "above_the_valence_band_eV": {"HSE06": 1.08, "screened hybrid": 1.46, "r²SCAN+rVV10": 1.03, "rev-vdW-DF2": 0.98, "r²SCAN+rVV10 with spin–orbit coupling": 0.97}, "below_the_conduction_band_eV": {"HSE06": 1.61, "screened hybrid": 1.7, "r²SCAN+rVV10": 1.04, "rev-vdW-DF2": 0.78, "r²SCAN+rVV10 with spin–orbit coupling": 1.04}}], "agreement_of_the_methods": "HSE06, r²SCAN+rVV10 and rev-vdW-DF2 agree on the sign of the formation energy from the elements, and span 0.57 eV, or 19% of the largest. HSE06, screened hybrid, r²SCAN+rVV10 and rev-vdW-DF2 agree on its charge at mid-gap, though a level lies close to there. From the vacuum, the 4 functionals' (+1/0) levels span 0.30 eV, or 11% of HSE06's gap. From the vacuum, the 4 functionals' (0/-1) levels span 0.35 eV, or 13% of HSE06's gap.", "states": [{"charge": 1, "method": "HSE06", "net_spin_μB": 2, "structure": "One Y lies on a site of Pt, with 6 S at 2.70 Å and 6 Pt at 3.52 Å.", "largest_moments_μB": ["S 0.21", "S 0.21", "S 0.21", "S 0.21", "S 0.21", "S 0.21", "Pt 0.06"], "Bader_charges_e": ["Y +1.97"], "one_electron_levels_in_the_gap_eV": {"HSE06": ["0.67 (×2): down, empty, 78% on S, 19% on Pt"], "r²SCAN+rVV10 with spin–orbit coupling": ["0.06: filled", "0.30: empty", "0.38: empty"]}, "charge_correction_eV": 0.78, "nearest_atoms": ["Y 0.00 0.00 0.00", "S 1.99 -1.15 1.41", "S -1.99 -1.15 1.41", "S 0.00 -2.29 -1.41", "S 0.00 2.29 1.41", "S 1.99 1.15 -1.42", "S -1.99 1.15 -1.42", "Pt -1.76 3.05 0.00", "Pt 1.76 3.05 0.00", "Pt -1.76 -3.05 0.00", "Pt -3.52 0.00 0.00", "Pt 1.76 -3.05 0.00", "Pt 3.52 0.00 0.00"], "next_states_found": [{"higher_by_eV": {"HSE06": 0.09}, "net_spin_μB": 0, "structure": "One Y lies on a site of Pt, with 6 S at 2.70 Å and 6 Pt at 3.51 (×4) and 3.53 (×2) Å. Its moments are opposed (a broken-symmetry state), so this isn't a true gap between multiplets."}]}, {"charge": 0, "method": "HSE06", "net_spin_μB": 1, "structure": "One Y lies on a site of Pt, with 6 S at 2.69 Å and 6 Pt at 3.51 (×2), 3.54 (×2) and 3.56 (×2) Å.", "largest_moments_μB": ["S 0.18", "S 0.18", "S 0.11", "S 0.11", "Pt 0.05", "Pt 0.05"], "Bader_charges_e": ["Y +2.00"], "one_electron_levels_in_the_gap_eV": {"HSE06": ["0.16: up, filled, 80% on S, 18% on Pt", "0.33: up, filled, 79% on S, 18% on Pt", "0.44: down, filled, 79% on S, 18% on Pt", "0.80: down, empty, 78% on S, 19% on Pt"], "r²SCAN+rVV10 with spin–orbit coupling": ["0.24: filled", "0.33: filled", "0.41: filled", "0.51: empty"]}, "nearest_atoms": ["Y 0.00 0.00 0.00", "S 0.01 2.30 1.39", "S -0.01 -2.29 -1.40", "S 1.98 1.16 -1.41", "S -1.98 -1.16 1.41", "S 1.98 -1.15 1.42", "S -1.98 1.15 -1.41", "Pt 3.51 0.01 0.01", "Pt -3.51 0.00 -0.01", "Pt 1.76 -3.07 0.02", "Pt -1.76 3.07 -0.02", "Pt -1.78 -3.09 0.01", "Pt 1.78 3.09 -0.01"]}, {"charge": -1, "method": "HSE06", "net_spin_μB": 0, "structure": "One Y lies on a site of Pt, with 6 S at 2.69 Å and 6 Pt at 3.55 Å.", "Bader_charges_e": ["Y +2.04"], "one_electron_levels_in_the_gap_eV": {"HSE06": ["0.58 (×2): filled, 79% on S, 18% on Pt"], "r²SCAN+rVV10 with spin–orbit coupling": ["0.02 (×2): filled", "0.58 (×2): filled", "0.67 (×2): filled"]}, "charge_correction_eV": 0.84, "nearest_atoms": ["Y 0.00 0.00 0.00", "S 0.00 2.30 1.40", "S 0.00 -2.29 -1.40", "S -1.99 1.15 -1.40", "S 1.99 -1.14 1.40", "S 1.99 1.15 -1.40", "S -1.99 -1.14 1.40", "Pt 1.78 -3.07 0.00", "Pt -1.78 -3.07 0.00", "Pt 3.55 0.01 0.00", "Pt -1.78 3.08 0.00", "Pt -3.56 0.00 0.00", "Pt 1.78 3.08 0.00"]}], "lowest_neutral_shapes_of_the_search": [{"method": "r²SCAN+rVV10, roughly, in the small cell", "above_the_lowest_eV": 0.0, "net_spin_μB": 1, "structure": "One Y lies on a site of Pt, with 6 S at 2.69 Å and 6 Pt at 3.52 (×4) and 3.55 (×2) Å."}, {"method": "r²SCAN+rVV10, roughly, in the small cell", "above_the_lowest_eV": 1.62, "net_spin_μB": 1, "structure": "One S lies 0.43 Å outwards and 0.98 Å sideways from a site of S, with 1 S at 2.15 Å, 1 Pt at 2.50 Å and 1 Y at 2.69 Å. From it, that site's other neighbours are 1 Pt at 3.49 Å. One Y lies 0.41 Å along the normal and 0.21 Å sideways from a site of Pt, with 6 S at 2.58, 2.65 (×2), 2.69, 2.76 and 2.87 Å and 6 Pt at 3.37, 3.44, 3.48, 3.64, 3.67 and 3.84 Å. Those two sites are 2.39 Å apart. Of the host's atoms, these have drawn apart: Pt–S from 2.39 to 3.01 Å."}], "run_times": ["r²SCAN+rVV10 single point in our DFT code (36 atoms): 13 s on 4 vCPUs (AMD EPYC).", "r²SCAN+rVV10 rough relaxations of the search, up to eight in turn, in our DFT code, 13 runs (36 atoms): 64 to 686 s each on 4 vCPUs (AMD EPYC 9755).", "relaxations with a learned potential, and not DFT (36 atoms): 2 s on one shared H100.", "r²SCAN+rVV10 single point in our DFT code, 6 runs (75 atoms): 23 to 107 s each on 16 vCPUs (AMD EPYC, AMD EPYC 9755).", "r²SCAN+rVV10 relaxation in our DFT code, 6 runs (75 atoms): 60 to 407 s each on 16 vCPUs (AMD EPYC 9755).", "HSE06 single point in our DFT code (75 atoms): 12 s on one H200.", "HSE06 relaxation in our DFT code, 7 runs (75 atoms): 12 to 26 s each on one H100.", "HSE06 search for a lower electronic state in our DFT code, 4 runs (75 atoms): 24 to 34 s each on one H100.", "r²SCAN+rVV10 search for a lower electronic state in our DFT code, 4 runs (75 atoms): 213 to 265 s each on 16 vCPUs (AMD EPYC 9755).", "screened hybrid single point in our DFT code (75 atoms): 20 s on one H200.", "screened hybrid single point with a search for a lower electronic state in our DFT code, 4 runs (75 atoms): 28 to 81 s each on one H100.", "rev-vdW-DF2 single point in our DFT code (75 atoms): 12 s on 16 vCPUs (AMD EPYC).", "rev-vdW-DF2 relaxation with a search for a lower electronic state in our DFT code, 4 runs (75 atoms): 48 to 236 s each on 16 vCPUs (AMD EPYC 9755).", "r²SCAN+rVV10 spin–orbit single point in our DFT code (75 atoms): 12 s on one H200.", "r²SCAN+rVV10 spin–orbit single point with a search for a lower electronic state in our DFT code, 4 runs (75 atoms): 15 to 27 s each on one H100."]}